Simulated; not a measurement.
{"formula": "PdAl", "space_group": "Pm-3m", "property": "relaxed structure and ground state", "method": {"name": "r²SCAN-L", "program": "VASP 6.6.1", "in_general": "The crystal is relaxed with density functional theory in VASP, a plane-wave PAW code, using r²SCAN-L, a meta-GGA functional that takes the density's Laplacian in place of the orbitals' kinetic energy, with spin. DFT starts from a learned potential's guess (PET-MAD or PET-OMat) where that lies near the starting structure, and from the starting structure too where the guess goes far. A few collinear magnetic orders are tried wherever a moment survives, and the relaxation keeps the starting symmetry unless such an order lowers it. All this is at 0 K, for perfectly ordered crystals, without zero-point energy, spin–orbit coupling, a Hubbard U or long-range dispersion forces. VASP gives the energies, forces and stresses, and our own optimiser moves the atoms and the cell, with the stress corrected for the finite cutoff. With moments it converges badly in VASP at these settings. In our tests on 16 small magnets a tenth of its runs failed, and only four crystals had a result after four or more hours on 16 CPUs. Four elements that it doesn't take here converged in it to energies that seem too low by over 0.1 eV per atom, and a compound could do the same.", "caveats": ["In our tests this functional took one or more elements, which it isn't run on, to energies that seem too low by over 0.1 eV per atom. A compound could do the same."]}, "values": {"volume_Å3_per_atom": 14.35, "density_g_per_cm3": 7.72, "formation_energy_eV_per_atom": -0.812, "band_gap_eV": 0.0, "magnetic_order": "none"}, "structure": {"cell": {"a": 3.062}, "sites": [["Pd", "1a", 0, 0, 0], ["Al", "1b", 0.5, 0.5, 0.5]], "relaxed_in": "r²SCAN-L", "starting_structure": "a calculated one from the Materials Project", "before_relaxation": {"space_group": "Pm-3m", "cell": {"a": 3.051}, "sites": [["Pd", "1a", 0, 0, 0], ["Al", "1b", 0.5, 0.5, 0.5]]}}, "notes_on_the_results": {"notes": ["Relaxed PdAl: space group Pm-3m, 2 atoms in the primitive cell, 14.35 Å³ per atom, 7.72 g/cm³", "Neighbours: Pd has 8 Al at 2.65 Å and 6 Pd at 3.06 Å. Al has 8 Pd at 2.65 Å and 6 Al at 3.06 Å.", "Formation energy: −0.812 eV per atom, from fcc Pd (space group Fm-3m, ferromagnetic in r²SCAN-L, unlike the real metal) and fcc Al (space group Fm-3m).", "Magnetism: no moments. No lower state came from starting with parallel spins.", "Band gap (r²SCAN-L): none, so it is a metal. The density of states at the Fermi level, averaged over about 0.1 eV, is 0.31 per eV per atom."]}, "run_times": {"this_calculation": ["VASP, r²SCAN-L single point, 3 runs (2 atoms, light settings): from 27 s (1,372 k-points) to 50 s (256 k-points, spin-polarised) on 4 vCPUs (AMD EPYC), summing to 2.1 min.", "The learned potential PET-OMat, finite-difference Hessian to precondition DFT's relaxation, 2 runs (2 atoms): 8 to 11 s each on 4 vCPUs.", "VASP, r²SCAN-L relaxation, 2 runs (2 atoms, 3 steps): 97 s (13×13×13 k-mesh) and 2.1 min (3,456 k-points) on 4 vCPUs (AMD EPYC).", "VASP, r²SCAN-L single point with band energies (2 atoms, 1,458 k-points, bands at 140 k-points): 69 s on 4 vCPUs (AMD EPYC).", "Together these used 29 vCPU-minutes."]}}